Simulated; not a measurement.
{"formula": "TlF", "space_group": "P4/nmm", "property": "effective masses", "method": {"name": "r²SCAN+rVV10 without spin–orbit coupling or phonons, as the bare bands' conductivity masses, averaged over each edge's carriers at 300 K", "program": "The DFT code and BoltzTraP2 26.3.1", "known_error": "In our tests against HSE06 with spin–orbit coupling, r²SCAN's mean masses were 8% off for the electrons of 12 semiconductors and 13% off for the holes of nine, which were mostly too light."}, "notes": ["A carrier's mass is the harmonic mean over directions.", "The distance to the next band is the least at one k-point, among the states within 0.1 eV of the edge.", "Spin–orbit coupling on its heavy atoms can change the masses markedly.", "Coordinates of k are in the reciprocal axes of the conventional cell.", "The remaining notes are on the crystal's structure and ground state.", "Without spin–orbit coupling, the gap in r²SCAN+rVV10 of a halide of Tl or Pb is typically about 10% too narrow.", "With spin–orbit coupling a gap in r²SCAN+rVV10 is usually too narrow, so it needn't be nearer the real one than the gap without."], "values": {"electron_mass_mₑ": 0.36, "electron_masses_by_direction_mₑ": {"in the ab plane": 0.31, "along c": 0.51}, "electron_density_of_states_mass_mₑ": 1.0, "effective_density_of_conduction_states_at_300_K_per_cm3": 2.6e+19, "conduction_bottom_at": "near k = (0.43, 0.02, 0.5)", "distance_to_the_next_conduction_band_eV": 0.43, "hole_mass_mₑ": 2.1, "hole_masses_by_direction_mₑ": {"in the ab plane": 2.4, "along c": 1.6}, "hole_density_of_states_mass_mₑ": 6.8, "effective_density_of_valence_states_at_300_K_per_cm3": 4.5e+20, "valence_top_at": "near k = (0.23, 0.23, 0)", "distance_to_the_next_valence_band_eV": 1.02}, "structure": {"origin_choice": 2, "cell": {"a": 3.643, "c": 6.131}, "sites": [["Tl", "2c", 0.25, 0.25, 0.2395], ["F", "2c", 0.25, 0.25, 0.6343]], "relaxed_in": "r²SCAN+rVV10", "starting_structure": "a calculated one from the Materials Project"}, "ground_state": {"method": "r²SCAN+rVV10", "program": "dft", "energy_above_hull_meV_per_atom": 0, "magnetic_order": "none"}, "run_times": {"this_property": ["r²SCAN+rVV10 single point with band energies, 7 runs (4 atoms, 128 k-points): from 5 s (bands at 2 k-points) to 13 s (bands at 284 k-points) on 4 vCPUs (AMD EPYC), summing to 59 s.", "BoltzTraP2, band interpolation and Boltzmann transport (4 atoms, 4 bands, 828 irreducible k-points): 42 s on 4 vCPUs (Intel Xeon).", "Together these used 6.7 vCPU-minutes."]}}